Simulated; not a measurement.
{"formula": "Ba2LaTe3", "space_group": "P-3m1", "property": "Bader charges", "method": {"name": "r²SCAN+rVV10, with Bader's analysis of the density", "program": "our DFT code", "known_error": "In our tests on over 100 crystals, our DFT code's and VASP's mean charges of an element differed by 0.01 e in the median, and by about 0.3 e at most, in perchlorates, where our DFT code's match a calculation with all the electrons."}, "notes": ["A Bader charge is not an oxidation state: in a salt it's usually smaller, and in an alloy it also counts how the atoms share the space.", "Our own script averages the atoms' charges, and gives any maximum of the density on a bond between two like atoms of a non-metal or metalloid to those atoms.", "Electrons between the atoms, as in an electride, count as an atom's unless the density has a maximum there.", "The values leave out spin–orbit coupling."], "structure": {"cell": {"a": 4.772, "c": 11.961}, "sites": [["Ba", "2d", "1/3", "2/3", 0.3271], ["La", "1a", 0, 0, 0], ["Te", "1b", 0, 0, 0.5], ["Te", "2d", "1/3", "2/3", 0.8502]], "relaxed_in": "r²SCAN+rVV10", "starting_structure": "a calculated one from the Open Quantum Materials Database"}, "values": {"mean_charges_e": {"Ba": 1.35, "La": 1.61, "Te": -1.43}, "mean_basin_volumes_Å3": {"Ba": 29.3, "La": 25.7, "Te": 50.6}}, "ground_state": {"method": "r²SCAN+rVV10", "program": "our DFT code", "energy_above_hull_meV_per_atom": 27, "magnetic_order": "none"}, "run_times": {"this_property": ["Our DFT code, r²SCAN+rVV10 single point with Bader charges (6 atoms, 540 k-points): 31 s on 4 vCPUs (AMD EPYC)."]}}